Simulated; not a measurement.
{"material": "amorphous SiO₂/largely crystalline HfO₂ with an oxide layer of 50% Dy and 50% Sr", "family": "dipole layers between amorphous silica and largely crystalline hafnia", "design": {"dopant": "Dy", "codopant": "Sr", "share": 50}, "added_cations_1e14_per_cm2": {"Dy": 3.63, "Sr": 3.63}, "method": "Learned potentials made this structure. NEP89 quenched the two films, and PET-MAD relaxed them, and then, with every mass set to 25 u, melted the middle of the stack at 5000 K, held it at 3200 K for 4.5 ps, cooled it to 1400 K in 9 ps and then to 100 K, and relaxed it. r²SCAN in our DFT code at 500 eV (PAW, Γ point, dipole correction) then relaxed it for up to 12 steps, towards 0.12 eV/Å. Atoms tagged 0 stayed where the potentials put them, and those tagged 2 moved as one body. The undoped stacks' and crystalline oxides' values were calculated beforehand in our DFT code, with the same PAW files. A threshold shift is the vacuum step of a blank, which is the same stack with a layer of HfO₂, less this stack's. The learned potential is poor for open 4f shells, so it melted Y in place of Dy, and only the DFT relaxation tells the two apart. There Dy is trivalent, with its 4f electrons held in the core, so their levels are left out of the gap.", "check_against_measurements": "This method missed its check: for six elements, differences between mean shifts were 0.32 V off, where 0.25 was allowed and predicting no change gives 0.44. That supports a large change's direction, and not its size. The other quantities are unchecked. Measured with Dy alone, in other stacks: about −0.25 V from a 1 nm cap, of which an unknown share reached the interface (Van Elshocht et al., Journal of Vacuum Science and Technology B 27, 209, 2009). Measured with Sr alone, in other stacks: the most negative of five caps of unknown dose (Kirsch et al., Applied Physics Letters, 2008), whose shifts were 0.25 to 0.6 V in size (Sivasubramani et al., VLSI Symposium 2007).", "limits": "There is no silicon channel, gate metal or fixed charge, and the layer was put at the interface by hand. The potentials have no explicit long-range electrostatics. PET-MAD's energies favour large dipoles more than r²SCAN's do, so it probably exaggerates differences between layers. The slab's free faces can set its gap. The melt's height is fixed by an assumed volume for each oxide, which the added thickness mostly repeats.", "note": "This is one small glass. Its step scatters from glass to glass by 0.6 to 1.2 V, depending on the layer, so only the mean of many is a prediction. A state's shares are as our DFT code divides it among the atoms, and another division would give other shares.", "caution": "Some of these results are doubtful; see the notes after them.", "zero_of_the_shifts": "The blank only adds HfO₂ to HfO₂, which should shift nothing, yet its vacuum step lies 0.26 ± 0.05 V from that of the stack with no layer, for an unknown cause. So the zero of these shifts is unsure by about that much, and those from the blank were mostly more negative than the measured ones.", "threshold_shift_of_all_cells_V": {"mean": -0.905, "standard_error": 0.085, "cells": 127, "mean_from_the_stack_with_no_layer": -0.65}, "r2SCAN": {"vacuum_step_hafnia_less_silica_eV": -0.363, "slab_gap_eV": 3.697, "highest_filled_state_shares": {"O": 0.93, "Si": 0.0, "Hf": 0.04, "Dy": 0.0, "Sr": 0.02}, "lowest_empty_state_shares": {"O": 0.58, "Si": 0.04, "Hf": 0.07, "Dy": 0.09, "Sr": 0.22}, "threshold_shift_V": -1.181, "largest_force_left_eV_per_angstrom": 0.029, "dopants": {"Dy": {"effective_coordination_number": 5.17, "oxygen_bond_angstrom": 2.25, "share_of_its_oxygens_on_Si": 0.28, "share_of_its_oxygens_on_Hf": 0.72}, "Sr": {"effective_coordination_number": 5.49, "oxygen_bond_angstrom": 2.528, "share_of_its_oxygens_on_Si": 0.57, "share_of_its_oxygens_on_Hf": 0.48}}, "Si_O_Si_bridges": 44, "oxygens_on_one_Si": 8, "O_O_bonds": 0}, "structure_from_the_learned_potentials": {"cell_angstrom": [10.5, 10.5, 29.0], "elements": "O Si Si Si O O O Si O O O O O O O Si O O Si Si O O Si O O Si O O Si O Si O Si O Si O O O Si O O O O O Si Si O O O Si O O O O Si O O Si O O O O O Si O Si O Si Si Si O O O O O Hf O Hf O O Hf Hf Hf Hf Hf O O O Hf O O O O Hf O Hf O O O O O O O O O O O O O Hf O Hf Hf O Hf Hf O O O O Hf Hf O O O Hf O O Hf O Hf Hf Hf O O O Hf O O O O Hf O O O O O O O Dy Sr Sr Sr O O O Dy Sr O Dy O Dy", "tags": "111010100110101011000100100011101000011111101111011010101000010100111010111121111111212121222221221212221222122122211111211122211122221122122121111111111111111111", "positions_angstrom": [[0.775, 6.823, 13.689], [5.894, 8.777, 10.229], [10.382, 7.391, 12.518], [6.634, 8.382, 7.43], [4.355, 0.484, 13.335], [3.826, 2.789, 8.745], [8.095, 9.478, 11.954], [9.465, 2.589, 8.198], [0.504, 2.255, 7.734], [6.612, 8.676, 13.78], [1.802, 8.231, 9.515], [0.215, 10.23, 7.692], [6.598, 7.692, 11.222], [9.564, 5.928, 6.011], [5.544, 10.137, 11.111], [0.152, 10.073, 6.056], [0.527, 2.612, 12.203], [7.506, 4.568, 11.395], [8.408, 1.641, 5.761], [4.251, 2.934, 7.206], [5.741, 6.997, 7.432], [3.06, 9.352, 11.605], [5.97, 5.375, 7.353], [7.142, 5.053, 6.29], [5.148, 5.548, 11.006], [5.689, 0.572, 6.024], [8.088, 7.968, 6.887], [10.138, 7.206, 8.321], [0.02, 1.905, 10.847], [0.089, 9.047, 12.508], [6.239, 4.521, 10.391], [8.391, 1.663, 7.396], [4.009, 2.801, 10.349], [6.766, 9.087, 8.873], [2.854, 0.858, 6.069], [1.548, 0.157, 5.397], [4.211, 0.313, 5.354], [1.121, 1.083, 9.936], [0.234, 7.829, 9.66], [6.346, 3.106, 13.419], [5.608, 3.023, 10.557], [9.614, 1.245, 14.21], [3.172, 3.982, 11.131], [4.683, 4.481, 6.906], [9.58, 9.759, 11.445], [3.049, 8.11, 10.54], [4.453, 8.199, 9.741], [9.526, 2.664, 9.816], [3.076, 2.492, 6.144], [7.456, 4.222, 13.014], [0.084, 6.876, 10.981], [6.43, 4.784, 8.789], [9.857, 9.156, 9.991], [9.149, 4.119, 7.802], [7.44, 8.092, 12.573], [2.651, 0.53, 7.679], [8.779, 7.172, 12.876], [9.586, 7.378, 6.788], [9.504, 0.503, 5.363], [8.792, 3.213, 5.363], [6.974, 1.133, 5.173], [3.592, 1.386, 10.978], [6.045, 9.573, 6.518], [4.094, 0.094, 11.797], [5.433, 1.809, 7.06], [8.686, 4.574, 6.308], [9.481, 0.832, 11.454], [10.198, 2.656, 13.688], [3.73, 5.395, 11.773], [1.196, 0.878, 8.313], [7.094, 5.418, 14.035], [10.424, 8.464, 5.89], [8.427, 2.584, 20.151], [1.397, 5.003, 19.775], [1.414, 2.469, 20.15], [8.341, 6.574, 18.266], [10.158, 1.155, 22.012], [3.172, 3.769, 19.689], [4.857, 7.691, 20.184], [4.871, 4.998, 19.839], [3.372, 0.72, 15.182], [10.09, 3.991, 19.67], [10.194, 9.13, 19.625], [6.685, 9.147, 19.684], [6.658, 4.934, 23.401], [10.203, 10.498, 17.937], [4.91, 8.886, 23.765], [4.922, 2.469, 20.123], [4.91, 7.518, 22.295], [10.328, 2.667, 18.099], [3.154, 3.683, 21.815], [6.658, 6.401, 22.006], [10.162, 3.683, 21.818], [10.158, 4.932, 23.403], [3.156, 1.154, 22.009], [5.092, 1.244, 18.31], [4.905, 3.636, 23.765], [1.411, 8.882, 23.767], [8.36, 5.07, 19.87], [10.157, 6.402, 22.01], [3.166, 4.929, 17.96], [1.41, 3.636, 23.777], [1.407, 0.825, 23.827], [8.408, 0.829, 23.826], [1.712, 1.215, 16.316], [8.405, 6.08, 23.824], [6.665, 3.681, 21.817], [4.909, 0.827, 23.819], [10.025, 5.296, 17.976], [4.909, 2.268, 22.294], [6.666, 8.931, 21.812], [1.29, 1.289, 18.393], [1.408, 7.517, 22.292], [1.407, 6.079, 23.824], [8.409, 7.519, 22.292], [1.334, 6.416, 18.276], [6.437, 7.736, 18.284], [4.716, 10.213, 19.568], [6.633, 5.256, 17.972], [1.407, 7.717, 20.173], [10.158, 10.179, 23.398], [3.176, 8.85, 19.754], [6.74, 10.427, 18.056], [10.333, 7.816, 18.142], [3.16, 6.403, 22.01], [6.661, 10.182, 23.397], [10.16, 8.932, 21.811], [8.474, 10.237, 19.946], [6.664, 3.945, 19.642], [8.419, 7.78, 20.019], [1.408, 2.27, 22.301], [8.41, 2.272, 22.299], [3.157, 10.179, 23.396], [8.413, 3.637, 23.776], [3.742, 2.871, 15.246], [1.622, 10.202, 19.573], [3.157, 4.931, 23.401], [6.662, 1.153, 22.007], [4.709, 0.353, 16.484], [4.91, 6.079, 23.827], [8.412, 8.886, 23.768], [4.841, 6.321, 18.264], [3.158, 8.931, 21.81], [3.113, 7.646, 18.127], [8.34, 7.236, 16.408], [2.882, 6.719, 11.346], [6.591, 2.576, 18.091], [0.578, 3.489, 14.744], [1.522, 6.007, 16.235], [5.22, 4.572, 14.872], [9.59, 5.63, 15.174], [6.292, 8.549, 16.081], [0.156, 9.893, 15.533], [8.956, 3.699, 13.363], [3.807, 5.478, 13.399], [3.161, 2.268, 18.192], [8.443, 1.278, 18.427], [7.012, 0.831, 13.128], [4.663, 6.432, 16.073], [2.748, 7.128, 14.877], [2.537, 9.329, 15.041], [2.058, 3.628, 16.306]]}, "structure_after_r2SCAN": {"cell_angstrom": [10.5, 10.5, 29.0], "elements": "O Si Si Si O O O Si O O O O O O O Si O O Si Si O O Si O O Si O O Si O Si O Si O Si O O O Si O O O O O Si Si O O O Si O O O O Si O O Si O O O O O Si O Si O Si Si Si O O O O O Hf O Hf O O Hf Hf Hf Hf Hf O O O Hf O O O O Hf O Hf O O O O O O O O O O O O O Hf O Hf Hf O Hf Hf O O O O Hf Hf O O O Hf O O Hf O Hf Hf Hf O O O Hf O O O O Hf O O O O O O O Dy Sr Sr Sr O O O Dy Sr O Dy O Dy", "tags": "111010100110101011000100100011101000011111101111011010101000010100111010111121111111212121222221221212221222122122211111211122211122221122122121111111111111111111", "positions_angstrom": [[0.825, 6.657, 13.682], [5.955, 8.593, 10.203], [10.443, 7.232, 12.509], [6.634, 8.382, 7.43], [4.347, 0.249, 13.226], [3.826, 2.789, 8.745], [8.143, 9.268, 11.923], [9.465, 2.589, 8.198], [0.504, 2.255, 7.734], [6.62, 8.394, 13.67], [1.909, 7.98, 9.419], [0.215, 10.23, 7.692], [6.735, 7.471, 11.087], [9.564, 5.928, 6.011], [5.591, 9.908, 11.113], [0.152, 10.073, 6.056], [0.524, 2.381, 12.202], [7.579, 4.382, 11.318], [8.408, 1.641, 5.761], [4.251, 2.934, 7.206], [5.741, 6.997, 7.432], [3.066, 9.17, 11.481], [5.97, 5.375, 7.353], [7.142, 5.053, 6.29], [5.199, 5.357, 11.092], [5.689, 0.572, 6.024], [8.088, 7.968, 6.887], [10.138, 7.206, 8.321], [-0.016, 1.784, 10.818], [0.099, 8.904, 12.547], [6.277, 4.393, 10.366], [8.391, 1.663, 7.396], [4.067, 2.647, 10.326], [6.766, 9.087, 8.873], [2.854, 0.858, 6.069], [1.548, 0.157, 5.397], [4.211, 0.313, 5.354], [1.135, 1.036, 9.925], [0.328, 7.721, 9.652], [6.38, 2.821, 13.27], [5.665, 2.883, 10.464], [9.5, 0.931, 14.083], [3.215, 3.768, 11.162], [4.683, 4.481, 6.906], [9.619, 9.631, 11.453], [3.116, 7.877, 10.489], [4.537, 7.957, 9.727], [9.525, 2.615, 9.812], [3.076, 2.492, 6.144], [7.467, 3.976, 12.92], [0.169, 6.762, 10.962], [6.43, 4.784, 8.789], [10.04, 9.083, 10.016], [9.149, 4.119, 7.802], [7.504, 7.85, 12.487], [2.651, 0.53, 7.679], [8.843, 6.956, 12.825], [9.586, 7.378, 6.788], [9.504, 0.503, 5.363], [8.792, 3.213, 5.363], [6.974, 1.133, 5.173], [3.681, 1.179, 10.838], [6.045, 9.573, 6.518], [4.119, -0.111, 11.688], [5.433, 1.809, 7.06], [8.686, 4.574, 6.308], [9.425, 0.694, 11.351], [10.138, 2.346, 13.639], [3.755, 5.182, 11.796], [1.196, 0.878, 8.313], [7.044, 5.159, 13.917], [10.424, 8.464, 5.89], [8.443, 1.912, 19.939], [1.413, 4.325, 19.618], [1.434, 1.787, 19.95], [8.351, 5.935, 18.116], [10.174, 0.447, 21.807], [3.2, 3.114, 19.517], [4.815, 6.982, 19.971], [4.901, 4.316, 19.694], [3.401, 0.287, 15.053], [10.1, 3.331, 19.486], [10.232, 8.491, 19.43], [6.741, 8.528, 19.508], [6.674, 4.226, 23.196], [10.25, 9.868, 17.703], [4.925, 8.178, 23.56], [4.956, 1.787, 19.927], [4.925, 6.81, 22.09], [10.352, 2.036, 17.912], [3.17, 2.975, 21.61], [6.674, 5.694, 21.801], [10.177, 2.975, 21.613], [10.173, 4.224, 23.198], [3.172, 0.446, 21.804], [5.133, 0.608, 18.139], [4.921, 2.928, 23.56], [1.426, 8.174, 23.562], [8.365, 4.41, 19.685], [10.173, 5.694, 21.805], [3.185, 4.358, 17.842], [1.426, 2.928, 23.572], [1.423, 0.117, 23.622], [8.424, 0.121, 23.621], [1.702, 0.761, 16.105], [8.42, 5.372, 23.619], [6.681, 2.973, 21.612], [4.925, 0.119, 23.614], [10.058, 4.667, 17.816], [4.924, 1.56, 22.089], [6.681, 8.223, 21.607], [1.308, 0.669, 18.193], [1.423, 6.809, 22.087], [1.423, 5.371, 23.62], [8.424, 6.811, 22.088], [1.351, 5.792, 18.168], [6.477, 7.106, 18.154], [4.763, 9.541, 19.375], [6.617, 4.622, 17.793], [1.442, 7.05, 19.97], [10.174, 9.471, 23.193], [3.196, 8.231, 19.555], [6.769, 9.79, 17.856], [10.334, 7.17, 17.979], [3.176, 5.695, 21.805], [6.676, 9.474, 23.192], [10.176, 8.224, 21.606], [8.517, 9.599, 19.723], [6.684, 3.276, 19.453], [8.448, 7.132, 19.85], [1.423, 1.562, 22.096], [8.426, 1.564, 22.094], [3.173, 9.471, 23.192], [8.429, 2.929, 23.571], [3.777, 2.447, 15.136], [1.645, 9.553, 19.353], [3.173, 4.223, 23.196], [6.678, 0.445, 21.802], [4.775, -0.167, 16.278], [4.926, 5.371, 23.622], [8.427, 8.178, 23.563], [4.866, 5.717, 18.175], [3.173, 8.223, 21.605], [3.107, 7.076, 17.898], [8.333, 6.653, 16.29], [2.935, 6.511, 11.33], [6.619, 1.935, 17.885], [0.525, 3.093, 14.729], [1.562, 5.45, 16.11], [5.238, 4.169, 14.795], [9.734, 5.252, 15.056], [6.347, 7.948, 15.95], [0.185, 9.507, 15.245], [8.958, 3.454, 13.313], [3.789, 5.204, 13.415], [3.198, 1.646, 18.004], [8.48, 0.641, 18.196], [6.988, 0.52, 13.213], [4.714, 5.965, 15.997], [2.815, 6.726, 14.949], [2.576, 8.928, 14.907], [2.073, 3.114, 16.211]]}, "notes_on_the_results": {"known_limit": "Where our DFT code holds a lanthanide's 4f shell in the core, it uses pslibrary's PAW files with an added f projector. That projector was set by agreement with VASP, so a repeat in VASP isn't wholly independent. "}, "run_times": ["melt and quench of 2 cells with the learned potential PET-MAD, 64 runs (162 atoms): 2,756 to 5,917 s each on 4 vCPUs (AMD EPYC, Intel Xeon).", "r²SCAN relaxation in our DFT code, 128 runs (162 atoms): 117 to 657 s each on 16 vCPUs (AMD EPYC, Intel Xeon).", "HSE06 single point in our DFT code, 3 runs (162 atoms): 577 to 1,061 s each on 16 vCPUs (AMD EPYC, Intel Xeon)."]}